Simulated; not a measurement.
{"material": "amorphous Ge₃₉S₆₁", "nominal_atomic_percent": {"Ge": 39.0, "S": 61.0}, "how_its_cells_were_made": "A learned potential (a NEP) cooled 6 melts of about 100 atoms (starting temperature 1200 K) at 0.7 K/ps, under 0.3 GPa, and another, PET-MAD, annealed them. VASP, in r²SCAN+rVV10 without spin, then relaxed each glass's atoms and volume at 0 K. The melts were cooled under a load, which was chosen to bring six trial glasses near their measured densities. So fast a quench leaves more disorder than a real glass has, and the composition may really crystallise or unmix.", "cells": 6, "density": {"method": "The volume that VASP's r²SCAN+rVV10 gave after the learned potential's quench.", "known_error": "It was about 4% under the measured density in 32 chalcogenide glasses and films.", "g_per_cm3": 3.06}, "thermal_conductivity": {"method": "Calculated by the harmonic theory of Allen and Feldman, in r²SCAN+rVV10 without spin, by our plane-wave PAW DFT code. That relaxed each cell's atoms again at its volume, to 0.003 eV/Å, and found its force constants by perturbation theory, at 300 eV and Γ. They were interpolated to 4×4×4 wavevectors, with the long-ranged forces of the Born charges. A mode's diffusivity sums its couplings to the others by the heat flux, and we gave that sum's delta function a Gaussian's standard deviation of 0.57 to 0.6 meV, which is four spacings of the lower half of the modes. The modes have Bose–Einstein statistics, and the structure is frozen at every temperature. Anharmonicity, the long free paths of sound waves, any electrons' heat and a film's interfaces are left out.", "known_error": "It usually reads low, and it failed its check on changes. For about 35 chalcogenide glasses and films at room temperature, it gave a median of about 0.75 of the measured value, and 0.6 to 1.15 for eight in ten. Most bulk selenides read about 0.7, as did Ge₂Sb₂Te₅, the best-measured film, while one laboratory's films and two Te-rich glasses mostly read high. It followed the changes among bulk Ge–Ga–Se glasses, but among like tellurides it did worse than assuming none. Other temperatures are unchecked, and many such glasses soften or crystallise below 600 K.", "numerical_tests": "In tests on about ten chalcogenide cells, another k-point moved the value at 300 K by up to 4%, and the recommended 500 eV by about 1% at most. Leaving out the Born charges' forces lowered it by 2 to 6%. VASP's force constants, with our own sum, gave 7% more in one cell. Twice the atoms moved GeSe₂'s by −1 ± 3%.", "at_300_k_w_per_m_k": 0.24, "its_standard_error_over_the_cells": 0.005, "by_cell_at_300_k_w_per_m_k": {"1": 0.223, "2": 0.231, "3": 0.259, "4": 0.241, "5": 0.238, "6": 0.248}, "thermal_diffusivity_at_300_k_mm2_per_s": 0.168, "by_temperature_w_per_m_k": {"100 K": 0.19, "150 K": 0.214, "200 K": 0.228, "250 K": 0.235, "300 K": 0.24, "400 K": 0.245, "500 K": 0.248, "600 K": 0.249}}, "minimum_thermal_conductivity": {"method": "Cahill and Pohl's formula, for comparison, with the speeds of sound from Voigt's averages of VASP's r²SCAN+rVV10 elastic constants. For those a learned potential proposed how the ions follow a strain.", "known_error": "It reads high. For about 35 chalcogenides, the value at 300 K was a median 1.3 times the measured one, and 1.1 to 2.1 for eight in ten. Such cells' Young's moduli average about 14% under the measured ones, so the speeds are probably a little low.", "longitudinal_and_transverse_speeds_km_per_s": [3.12, 1.77], "at_300_k_w_per_m_k": 0.41, "at_high_temperature_w_per_m_k": 0.42}, "thermodynamics": {"method": "Our harmonic sums over the same r²SCAN+rVV10 modes of our DFT code, at constant volume.", "known_error": "They weren't checked against measurements. They leave out anharmonicity, expansion, the glass transition and the configurational entropy.", "heat_capacity_j_per_g_k": {"100 K": 0.274, "150 K": 0.36, "200 K": 0.413, "250 K": 0.445, "300 K": 0.465, "400 K": 0.488, "500 K": 0.499, "600 K": 0.506}, "vibrational_entropy_at_300_k_j_per_k_and_mole_of_atoms": 31.4, "zero_point_energy_mev_per_atom": 40.3}, "vibrations": {"method": "Our sums over the same harmonic r²SCAN+rVV10 modes and Allen–Feldman diffusivities of our DFT code, with the cells pooled. A participation ratio is 1 where all atoms share a mode's energy equally.", "known_error": "They weren't checked against measurements. In four cells of various glasses, VASP's wavenumbers agreed within about 5 cm⁻¹ (root mean square). So small a cell describes the lowest band poorly, and overstates a localised mode's participation ratio.", "columns": ["per cent of the modes", "their mean diffusivity in mm²/s", "per cent of the conductivity at 300 K", "their mean participation ratio at Γ", "per cent of the infrared intensity at Γ, by the Born charges of every cell"], "by_wavenumber_per_cm": {"0 to 50": [7.1, 0.531, 25.1, 0.45, 0.4], "50 to 100": [16.7, 0.292, 32.1, 0.45, 2.0], "100 to 150": [18.5, 0.177, 21.2, 0.42, 5.6], "150 to 200": [11.8, 0.103, 7.7, 0.33, 6.8], "200 to 250": [5.1, 0.037, 1.1, 0.12, 5.9], "250 to 300": [5.4, 0.033, 1.0, 0.08, 12.1], "300 to 350": [10.9, 0.053, 3.1, 0.15, 25.5], "350 to 400": [14.2, 0.08, 5.8, 0.22, 28.3], "400 to 450": [10.1, 0.057, 2.8, 0.16, 13.1], "450 to 500": [0.1, 0.01, 0.0, 0.04, 0.1]}}, "dielectric_response": {"method": "Perturbation theory in r²SCAN+rVV10 by our DFT code, on one shifted k-point, with the ions' part from the harmonic modes at Γ. One soft mode can dominate that part in a cell, so these are medians over every cell.", "known_error": "These weren't checked against measurements, and defect levels in a quenched cell's gap can inflate them. In 99 chalcogenide cells the electronic constant was a median 6% above that of a method in VASP, and the static one 9%.", "electronic_dielectric_constant": 5.85, "static_dielectric_constant": 9.68, "mean_born_charges_e": {"Ge": 2.44, "S": -1.56}}, "run_times": ["r²SCAN+rVV10 relaxation, perturbation theory with a field and Allen–Feldman sums in our DFT code, 6 runs (100 atoms): 380 to 595 s each on 16 vCPUs (AMD EPYC)."]}